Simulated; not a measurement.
{"formula": "FePd2", "space_group": "I4/mmm", "property": "dilute substitutional solute", "of": {"solute": "Mn"}, "method": {"name": "r²SCAN supercell, relaxed in a fixed cell and corrected for its strain", "program": "dft", "known_error": "In pure non-magnetic metals, plain r²SCAN missed 22 measured heats of solution by 0.13 eV on average and up to 0.5, 32 changes of volume by 0.6 Å³ and up to 3.8, with transition metals' the worst, and 18 bindings with a vacancy by 0.07 eV and up to 0.2, and all three heats at saturation were 0.3 to 0.7 eV too high; no compound was checked; no magnet was checked in this functional."}, "notes": ["One atom of Mn took the place of one of Fe or Pd in a ferromagnetic supercell of 51 atoms that repeats every 9.8 Å, and the atoms were relaxed in the fixed cell. Each of two unlike sites was calculated.", "The remaining notes are on the crystal's structure and ground state.", "r²SCAN can give a metal moments that are too large, or that the real one lacks, and can choose the wrong order."], "structure": {"cell": {"a": 2.745, "c": 11.269}, "sites": [["Fe", "2a", 0, 0, 0], ["Pd", "4e", 0, 0, 0.3418]], "relaxed_in": "r²SCAN", "starting_structure": "a calculated one from the Alexandria database"}, "values": {"replaces": "Fe", "heat_of_solution_from_its_element_eV": -0.77, "chemical_potential_of_the_replaced_atom_for_that_heat_from_its_element_eV": -0.19, "heat_of_solution_at_saturation_eV": 0.3, "change_of_volume_Å3_per_solute_atom": 2.7, "solute_moment_μB": 4.0}, "ground_state": {"method": "r²SCAN", "program": "dft", "energy_above_hull_meV_per_atom": 0, "magnetic_order": "ferromagnetic"}, "notes_on_the_results": {"notes": ["Its heat of solution on Fe is −0.77 eV, counted from antiferromagnetic δ-Mn (space group Im-3m, lower in r²SCAN than its usual form), so dissolving it gives off heat. That is for the growth of the host that favours the solute most, with a chemical potential, counted from the element at 0 K, of −0.19 eV for Fe, in equilibrium with solid Fe₂Pd₇ (structure by analogy). The heat would be −0.43 eV on Pd, in the growth that favours each. So those differences needn't be site preferences. The Mn prefers the site of Fe to that of Pd by 0.44 eV where the host is grown poorest in Fe, and the site of Fe to that of Pd by 0.15 eV where it is poorest in Pd. At saturation the heat on Fe is 0.30 eV, with chemical potentials, counted from the elements at 0 K, of −1.07 eV for Mn and −0.19 eV for Fe, in equilibrium with solid MnPd₂ from the Materials Project. The higher the heat at saturation, the less dissolves.", "With the Mn on Fe, relaxing moves the nearest atoms: 8 Pd by 0.01 Å inwards; 4 Fe by 0.10 Å outwards. The Mn stays on the site, and as nearest neighbours has 8 Pd at 2.62 Å and 4 Fe at 2.85 Å. By the cell's stress and the host's bulk modulus, each atom of Mn would swell the crystal by 2.7 Å³, or 19% of a mean atom's volume. The Mn has a moment of 3.99 μB, along the host's. It changes the crystal's net moment by +0.82 μB.", "On Pd the Mn would change the volume by +1.3 Å³, has a moment of 4.03 μB along the host's, and has 8 Pd at 2.68 to 2.72 Å and 4 Fe at 2.79 Å.", "No site between the atoms was calculated. Each cell was relaxed again after the Mn had been pushed 0.3 Å off its place, so that no symmetry could hold it. That gained no more than 0.02 eV. A lower form may still have been missed. Zero-point motion and the entropy of vibrations are left out."]}, "run_times": {"this_property": ["Choice of a supercell: 4 s on 16 vCPUs (AMD EPYC).", "r²SCAN single point, 9 runs (spin-polarised): from 31 s (3 atoms, 3,264 k-points) to 6.2 min (51 atoms, 192 k-points) on 16 vCPUs, summing to 18 min.", "r²SCAN relaxation in a fixed cell, 8 runs (51 atoms, 3×3×3 k-mesh, spin-polarised): from 66 s to 5.9 min (both of those: 5 steps) on 16 vCPUs (Intel Xeon), summing to 23 min.", "Together these used 11 vCPU-hours.", "Its runs, timed or not, include those on the perfect crystal, but not any shared ones behind its elements' energies and its competing phases."]}}